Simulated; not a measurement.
{"formula": "Na3LaPu2Te6", "space_group": "C2/m", "property": "orbital make-up of the electronic states", "method": {"name": "r²SCAN+rVV10, with Löwdin's projections of the states", "program": "our DFT code", "known_error": "In our tests on 61 crystals, our DFT code and VASP agreed within 0.05 eV on a centre and 1 point on a share nine times in ten, but another choice of orbitals often changes a share by 10 to 60% of itself, and typically moves a centre by 0.1 eV, or by 0.3 for an early metal's d and 0.7 for a metal's p."}, "notes": ["Our DFT code projects the states on free atoms' orbitals, made orthogonal by Löwdin's method, and our own script averages over energy, so counts and shares are approximate.", "A shell's centre is the mean energy of the middle 80% of its filled states, over all its element's atoms, and its marks are the means around their 10% and 90% points. Its count includes its share of the bonds, so a formally empty shell has one too.", "Energies are from the valence-band top, and states are counted down to −12 eV, or −17 for La 5d, Pu 6d, Te 5s and Te 5p. A shell may have gaps between its marks, so its centre is a mean and needn't be a level. Weight in a distant band can pull a mark far out, and the centre too.", "In reality the 5f states of Pu are much changed by spin–orbit coupling and by correlation, which are left out, so their figures are only a rough guide.", "The shares of the highest filled and the lowest empty state are means over any states that are degenerate with them. Those within 0.3 eV can differ, since a flatter band nearby can outweigh that state.", "The rest of the states lies in shells that aren't named, such as most elements' outer s, or in no orbital, as between the atoms. Most metals' empty p shells aren't projected on, so their neighbours' counts and shares take in part of that weight.", "The d shells of La and Pu are wide enough to take in part of the neighbours' states, so their weight in the filled states can be too high.", "The f shell of La is empty in the free atom, so its count is mixed in from other states, and its weight in the filled states depends much on the projection.", "These states are calculated without spin–orbit coupling, which would split Te 5p.", "The remaining notes are on the crystal's structure and ground state.", "A partly filled 5f shell has several states in r²SCAN, and a calculation can end in one that is up to 0.1 eV per atom above the lowest, with another gap and another ranking of the magnetic orders.", "r²SCAN+rVV10 can choose the wrong magnetic order, or give one to a crystal that really has none."], "caution": "The crystal's structure or ground state is in some doubt; see the notes after the results.", "structure": {"cell": {"a": 7.915, "b": 13.608, "c": 7.808, "beta": 109.57}, "sites": [["Na", "2a", 0, 0, 0], ["Na", "4g", 0, 0.3349, 0], ["La", "2d", 0, 0.5, 0.5], ["Pu", "4h", 0, 0.1669, 0.5], ["Te", "4i", 0.2409, 0, 0.7415], ["Te", "8j", 0.2496, 0.3302, 0.7416]], "relaxed_in": "r²SCAN+rVV10", "starting_structure": "a calculated one from the Alexandria database"}, "values": {"filled_shells": {"La 5d": {"electrons_per_atom": 1.8, "centre_eV": null, "lower_mark_eV": null, "upper_mark_eV": -1.4}, "La 4f": {"electrons_per_atom": 0.2, "centre_eV": -1.53, "lower_mark_eV": -3.8, "upper_mark_eV": -0.7}, "Pu 6d": {"electrons_per_atom": 2.1, "centre_eV": null, "lower_mark_eV": null, "upper_mark_eV": -1.6}, "Pu 5f": {"electrons_per_atom": 5.3, "centre_eV": -1.0, "lower_mark_eV": -2.0, "upper_mark_eV": -0.5}, "Te 5s": {"electrons_per_atom": 1.7, "centre_eV": -10.55, "lower_mark_eV": -10.9, "upper_mark_eV": -9.9}, "Te 5p": {"electrons_per_atom": 4.6, "centre_eV": -2.14, "lower_mark_eV": -3.3, "upper_mark_eV": -1.2}}, "shares_within_0.3_eV_of_the_valence_band_top_percent": {"Te 5p": 55, "Pu 5f": 36, "La 4f": 3, "Pu 6d": 2, "La 5d": 2, "the rest": 2}, "shares_within_0.3_eV_of_the_conduction_band_bottom_percent": {"Pu 5f": 89, "Te 5p": 6, "Pu 6d": 2, "La 5d": 1, "the rest": 1}, "shares_of_the_highest_filled_state_percent": {"Te 5p": 67, "Pu 5f": 27, "La 4f": 4, "the rest": 1}, "shares_of_the_lowest_empty_state_percent": {"Pu 5f": 97, "Te 5p": 2, "the rest": 1}, "other_spins_edge_below_the_valence_band_top_eV": 0.79, "other_spins_edge_above_the_conduction_band_bottom_eV": 0.97, "top_and_bottom_have_opposite_spins": false}, "ground_state": {"method": "r²SCAN+rVV10", "program": "our DFT code", "energy_above_hull_meV_per_atom": 0, "magnetic_order": "ferromagnetic", "kind_of_order_is_decided_in_this_method": false}, "notes_on_the_results": {"notes": ["Part of La 5d lies far down, among the s bands, which pull its lower mark down to −8.9 eV, and can pull its centre too, which comes out at −2.85 eV, so neither is given as a value.", "Part of Pu 6d lies far down, among the s bands, which pull its lower mark down to −10.6 eV, and can pull its centre too, which comes out at −3.61 eV, so neither is given as a value.", "The remaining notes are on the crystal's structure and ground state.", "The ground state's moments on plutonium are the spins alone, without the orbital moments that spin–orbit coupling brings. The real moments on plutonium, and their order, may be quite different, or they may vanish.", "The magnetic order is undecided, since the lowest states are too close to rank with confidence.", "The gap depends on the order: in r²SCAN+rVV10 and on the same k-points, another state, with opposed spins and no net moment, has a gap that is 0.08 eV wider.", "In r²SCAN+rVV10, a gap as narrow as this crystal's is often half the real one, or less."]}, "run_times": {"this_property": ["Our DFT code, r²SCAN+rVV10 single point with density of states (12 atoms, 100 k-points, 648-point k-mesh for the density of states, spin-polarised): 4.4 min on 16 vCPUs (Intel Xeon)."]}}